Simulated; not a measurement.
{"formula": "PdSBrCl", "space_group": "P-1", "property": "band gap", "method": {"name": "HSE06, without phonons or spin–orbit coupling, but for the values that name the coupling", "program": "dft", "known_error": "We have no test on such crystals, and in our tests on nine compounds of Pd, Pt or Ir without moments, none an oxide, fluoride or chloride, HSE06 missed the measured gap by 0.3 eV on average, either way."}, "notes": ["HSE06's band edges were sought on its k-mesh, at points where the ground state's bands lie at or near their edges, and where its own levels pointed to a narrower gap. So a place that symmetry doesn't fix is usually taken from those bands, and is only rough.", "Coordinates of k are in the reciprocal axes of the conventional cell."], "structure": {"cell": {"a": 4.02, "b": 6.502, "c": 7.931, "alpha": 69.07, "beta": 78.87, "gamma": 78.23}, "sites": [["Pd", "2i", 0.2545, 0.2556, 0.0001], ["S", "2i", 0.1284, 0.4849, 0.1701], ["Br", "2i", 0.1708, 0.7034, 0.5742], ["Cl", "2i", 0.3878, 0.0368, 0.802]], "relaxed_in": "r²SCAN+rVV10", "starting_structure": "a calculated one, made by putting other elements into a structure from the Materials Project or the Crystallography Open Database and relaxing it with the learned potential PET-OMat"}, "values": {"band_gap_eV": 2.34, "gap_type": "indirect", "valence_top_at": "zone-boundary point k = (0.5, 0.5, 0.5)", "conduction_bottom_at": "near k = (−0.43, 0.11, 0.1)", "least_direct_gap_eV": 2.49, "least_direct_gap_at": "near k = (0.17, −0.31, 0.17)", "band_gap_with_spin_orbit_eV": 2.33}, "ground_state": {"method": "r²SCAN+rVV10", "program": "dft", "energy_above_hull_meV_per_atom": 18, "band_gap_eV": 1.41, "magnetic_order": "none"}, "notes_on_the_results": {"notes": ["The gap with spin–orbit coupling is HSE06's, less the 0.01 eV that the coupling takes from the gap in r²SCAN on this structure."]}, "run_times": {"this_property": ["HSE06 single point with band energies (8 atoms, 84 k-points, bands at 10 k-points): 24 s on 16 vCPUs (Intel Xeon).", "r²SCAN single point (8 atoms, 60 k-points): 6 s on 4 vCPUs (Intel Xeon).", "r²SCAN single point (8 atoms, 216 k-points): 8 s on 16 vCPUs (Intel Xeon).", "r²SCAN single point with band energies (8 atoms, 60 k-points, bands at 201 k-points): 8 s on 16 vCPUs (Intel Xeon).", "r²SCAN single point with band energies, 3 runs (8 atoms, 60 k-points): from 8 s (bands at 76 k-points) to 11 s (bands at 60 k-points) on 4 vCPUs (Intel Xeon), summing to 27 s.", "r²SCAN+SOC single point with band energies (8 atoms, 60 k-points, with a search for the band edges over many further k-points): 10 s on 16 vCPUs (Intel Xeon).", "Together these used 16 vCPU-minutes.", "Of these, the runs added for a study of the band edges with spin–orbit coupling (methods run: r²SCAN, r²SCAN+SOC) used 9.1 vCPU-minutes.", "A calculation may also rest on runs that weren't added for it."]}}